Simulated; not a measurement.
{"material": "ZrO2 with Sc on 6.25% of the cation sites and Ta on 6.25% of the cation sites, stress-free", "wanted": "its permittivity, stiffness and piezoelectric constants", "series": ["Fluorite oxides with 2 Sc on cation sites and 2 Ta on cation sites, in a cell of 32 formula units, stress-free: the host changes", "ZrO2 with 2 X on cation sites and 2 Ta on cation sites, in a cell of 32 formula units, stress-free: the element X changes", "ZrO2 with 2 Sc on cation sites and 2 X on cation sites, in a cell of 32 formula units, stress-free: the element X changes", "ZrO2 with n Sc on cation sites and n Ta on cation sites, in a cell of 32 formula units, stress-free: the number n changes"], "method": "Plane-wave PAW DFT in our DFT code, at 0 K, in a neutral periodic cell of 32 formula units, Zr28Sc2Ta2O64, with a smooth cutoff centred at 570 eV (510 in HSE06). Structures were searched with the learned potential PET-MAD, and relaxed on the forces of r²SCAN+rVV10. The cations are in one fixed quasi-random arrangement. The search for the tetragonal phase leans against forms in which Hf and Zr lose their eighth bond, so such a form can lie lower. The cell's edges are relaxed and its angles held, but for the monoclinic one. Values in r²SCAN, PBEsol, LDA and HSE06 are each relaxed again in that functional, on its own lattice. Gaps are between the last filled and the first empty level on four k-points that include Γ, after a search for lower electronic states. Optical permittivities and Born charges are by perturbation theory, on k-points that our DFT code refines. The ions' harmonic response, the stiffness and the Berry phases are by finite differences on the k-point (¼, ¼, ¼), and in HSE06 on those four points.", "definitions": "Permittivities are relative and at fixed strain, stiffnesses are at fixed field, and piezoelectric constants are the proper ones. All are those of one domain, with no part from moving walls, hopping defects or a change of phase. Axes 1, 2 and 3 are x, y and z, which lie along or near each cell's a, b and c. In the polar phase a is the long axis, and c points along the polarisation as counted from the fluorite structure. The tetragonal phase has a cell like the fluorite's, and its fourfold axis is that of its largest shift, which is usually a. d33f is along c, with the plane across it clamped. A mean is a third of the trace. The effective polar frequency is that at which one vibration with all the Born charges' strength would give the ions' part of the permittivity. The shifts are means along axis 3, for a field or a strain along it, and linearity is tested only there. Coordinations are Hoppe's effective ones.", "known_errors": ["Mean errors of r²SCAN+rVV10 against measurements at room temperature, with marks that were set beforehand: monoclinic and polar fluorites' static permittivity, 17% on 4 values (mark 25%); bulk yttria-stabilised zirconia's static permittivity, 21% on 4 values (mark 20%) and 44% on 1 change with doping, which misses; doped tetragonal and cubic films' static permittivity, 41% on 6 values (mark 25%), which misses; yttria-stabilised zirconia's optical permittivity, 9% on 1 value (mark 10%).", "For HfO2 and its alloys alone, the sizes were off by these amounts: static permittivity −31 to +145% (8 values).", "For ZrO2 and its alloys alone, the sizes were off by these amounts: static permittivity −11 to +27% (6 values); optical permittivity +9% (1 value).", "Laboratories differ by up to about half on these permittivities. Stiffnesses, piezoelectric constants, strained films and uncompensated vacancies weren't checked against measurements.", "Against denser k-meshes, in one or two doped cells, the semilocal permittivities, stiffnesses and e33 moved by 0.2% at most, and the shears' e by under 2%, but the one k-point splits tetragonal HfO2's two equal principal values by up to 6%.", "In 16 polar cells VASP, along our DFT code's patterns of shifts, differed on average by 2.9% in the ions' part of ε33, 3.7% in e33 and 0.6% in C33.", "In 3 doped hafnias, the standard deviation between two or three quasi-random arrangements was 0 to 2% in the monoclinic phase's mean static permittivity, 1 to 5% in the polar one's, 18 to 39% in the tetragonal one's and 7 to 43% in e33.", "In 5 doped zirconias, the standard deviation between two or three quasi-random arrangements was 0 to 1% in the monoclinic phase's mean static permittivity, 1 to 10% in the polar one's, 2 to 7% in the tetragonal one's and 3 to 32% in e33."], "phases": {"polar orthorhombic (Pca2₁)": {"mean_static_permittivity": {"r²SCAN+rVV10": 25.2, "r²SCAN": 26.1, "PBEsol": 26.6, "LDA": 24.7, "HSE06": 25.0}, "static_permittivity_11_22_33": {"r²SCAN+rVV10": [21.6, 27.1, 26.8], "r²SCAN": [22.0, 28.3, 27.8], "PBEsol": [22.9, 29.2, 27.6], "LDA": [21.5, 27.0, 25.6], "HSE06": [21.1, 27.1, 26.7]}, "mean_optical_permittivity": {"r²SCAN+rVV10": 5.08, "r²SCAN": 5.06, "PBEsol": 5.55, "LDA": 5.53, "HSE06": 4.7}, "e33_C_per_m2": {"r²SCAN+rVV10": -1.64, "r²SCAN": -1.49, "PBEsol": -1.54, "LDA": -1.74, "HSE06": -1.43}, "e31_C_per_m2": {"r²SCAN+rVV10": -1.82, "r²SCAN": -2.14, "PBEsol": -1.72, "LDA": -1.31, "HSE06": -2.24}, "e32_C_per_m2": {"r²SCAN+rVV10": -1.89, "r²SCAN": -1.9, "PBEsol": -1.78, "LDA": -1.69, "HSE06": -1.81}, "e15_C_per_m2": {"r²SCAN+rVV10": -0.28, "r²SCAN": -0.34, "PBEsol": -0.29, "LDA": -0.21, "HSE06": -0.37}, "e24_C_per_m2": {"r²SCAN+rVV10": 0.73, "r²SCAN": 0.73, "PBEsol": 0.78, "LDA": 0.77, "HSE06": 0.64}, "d33_pm_per_V": {"r²SCAN+rVV10": -2.5, "r²SCAN": -1.8, "PBEsol": -2.4, "LDA": -3.3, "HSE06": -1.6}, "d31_pm_per_V": {"r²SCAN+rVV10": -3.1, "r²SCAN": -4.7, "PBEsol": -2.9, "LDA": -1.1, "HSE06": -5.3}, "d32_pm_per_V": {"r²SCAN+rVV10": -2.9, "r²SCAN": -2.8, "PBEsol": -2.9, "LDA": -2.7, "HSE06": -2.3}, "d15_pm_per_V": {"r²SCAN+rVV10": -3.2, "r²SCAN": -4.2, "PBEsol": -3.5, "LDA": -2.2, "HSE06": -4.5}, "d24_pm_per_V": {"r²SCAN+rVV10": 8.4, "r²SCAN": 8.6, "PBEsol": 9.6, "LDA": 9.0, "HSE06": 7.1}, "d33f_pm_per_V": {"r²SCAN+rVV10": -4.38, "r²SCAN": -3.95, "PBEsol": -4.24, "LDA": -4.65, "HSE06": -3.64}, "C11_C22_C33_GPa": {"r²SCAN+rVV10": [369, 386, 374], "r²SCAN": [343, 385, 378], "PBEsol": [358, 373, 363], "LDA": [399, 392, 373], "HSE06": [338, 400, 394]}, "C23_C13_C12_GPa": {"r²SCAN+rVV10": [125, 106, 143], "r²SCAN": [124, 97, 131], "PBEsol": [124, 108, 142], "LDA": [132, 126, 163], "HSE06": [128, 94, 129]}, "C44_C55_C66_GPa": {"r²SCAN+rVV10": [87, 88, 125], "r²SCAN": [85, 82, 120], "PBEsol": [81, 83, 119], "LDA": [86, 93, 130], "HSE06": [89, 81, 120]}, "Hill_bulk_and_shear_moduli_GPa": {"r²SCAN+rVV10": [208, 109], "r²SCAN": [201, 105], "PBEsol": [204, 103], "LDA": [222, 110], "HSE06": [203, 108]}, "gap_eV": {"r²SCAN+rVV10": 4.15, "r²SCAN": 4.17, "PBEsol": 3.64, "LDA": 3.64, "HSE06": 5.33}, "lattice_constants_A": {"r²SCAN+rVV10": [5.258, 5.044, 5.07], "r²SCAN": [5.274, 5.055, 5.084], "PBEsol": [5.245, 5.035, 5.058], "LDA": [5.2, 4.999, 5.018], "HSE06": [5.258, 5.041, 5.071]}, "what_explains_them_in_r²SCAN+rVV10": {"volume_per_cation_site_A3": 33.61, "density_g_per_cm3": 6.222, "by_element": {"Sc": {"coordination": 6.6, "bond_A": 2.157, "bader_charge_e": 2.14, "mean_born_charge_e": 4.06, "shift_against_O_pm_per_MV_per_cm": 0.9, "shift_against_O_pm_per_percent_of_strain": -1.26}, "Zr": {"coordination": 6.7, "bond_A": 2.144, "bader_charge_e": 2.69, "mean_born_charge_e": 5.38, "shift_against_O_pm_per_MV_per_cm": 0.89, "shift_against_O_pm_per_percent_of_strain": -1.2}, "Ta": {"coordination": 6.6, "bond_A": 2.044, "bader_charge_e": 3.04, "mean_born_charge_e": 6.28, "shift_against_O_pm_per_MV_per_cm": 0.72, "shift_against_O_pm_per_percent_of_strain": -0.88}, "O": {"coordination": 3.4, "bond_A": 2.135, "bader_charge_e": -1.34, "mean_born_charge_e": -2.68}}, "largest_shear_stress_that_the_held_shape_leaves_GPa": 0.3, "anions'_mean_polar_shift_A": 0.286, "effective_polar_frequency_per_cm": 307, "ions'_part_of_the_permittivity_33": {"linear": 21.8, "between fields of ±1 MV/cm": 21.9}, "with_the_ions_clamped": {"e33_C_per_m2": 0.66, "C33_GPa": 427}, "ions'_part_of_e33_C_per_m2": {"linear": -2.3, "between strains of ±0.5%": -2.3}}}, "tetragonal (P4₂/nmc)": {"mean_static_permittivity": {"r²SCAN+rVV10": 52.8, "r²SCAN": 60.5, "PBEsol": 56.7, "LDA": 49.0, "HSE06": 56.8}, "static_permittivity's_principal_values": {"r²SCAN+rVV10": [18.7, 66.2, 73.6], "r²SCAN": [18.5, 77.3, 85.8], "PBEsol": [20.0, 70.7, 79.4], "LDA": [20.8, 55.2, 71.0], "HSE06": [18.7, 71.3, 80.2]}, "mean_optical_permittivity": {"r²SCAN+rVV10": 5.11, "r²SCAN": 5.08, "PBEsol": 5.58, "LDA": 5.6, "HSE06": 4.73}, "Hill_bulk_and_shear_moduli_GPa": {"r²SCAN+rVV10": [192, 67]}, "gap_eV": {"r²SCAN+rVV10": 4.39, "r²SCAN": 4.41, "PBEsol": 3.86, "LDA": 3.8, "HSE06": 5.58}, "lattice_constants_A": {"r²SCAN+rVV10": [5.199, 5.073, 5.071], "r²SCAN": [5.225, 5.083, 5.082], "PBEsol": [5.179, 5.062, 5.059], "LDA": [5.11, 5.025, 5.02], "HSE06": [5.203, 5.067, 5.066]}, "share_of_Hf_and_Zr_with_eight_bonds_of_those_that_vacancies_allow": {"r²SCAN+rVV10": 1.0, "r²SCAN": 1.0, "PBEsol": 1.0, "LDA": 1.0, "HSE06": 1.0}, "what_explains_them_in_r²SCAN+rVV10": {"volume_per_cation_site_A3": 33.44, "density_g_per_cm3": 6.254, "by_element": {"Sc": {"coordination": 6.3, "bond_A": 2.158, "bader_charge_e": 2.14, "mean_born_charge_e": 4.07, "shift_against_O_pm_per_MV_per_cm": 3.1}, "Zr": {"coordination": 6.6, "bond_A": 2.15, "bader_charge_e": 2.7, "mean_born_charge_e": 5.45, "shift_against_O_pm_per_MV_per_cm": 2.71}, "Ta": {"coordination": 5.4, "bond_A": 1.994, "bader_charge_e": 3.02, "mean_born_charge_e": 6.29, "shift_against_O_pm_per_MV_per_cm": 3.06}, "O": {"coordination": 3.2, "bond_A": 2.138, "bader_charge_e": -1.34, "mean_born_charge_e": -2.71}}, "largest_shear_stress_that_the_held_shape_leaves_GPa": 0.2, "anions'_mean_tetragonal_shift_along_a_b_c_A": [0.27, 0.04, 0.0], "effective_polar_frequency_per_cm": 200, "ions'_part_of_the_permittivity_33": {"linear": 67.5, "between fields of ±1 MV/cm": 68.3}}}, "monoclinic (P2₁/c)": {"mean_static_permittivity": {"r²SCAN+rVV10": 20.1, "r²SCAN": 20.4, "PBEsol": 20.9, "LDA": 19.8, "HSE06": 19.5}, "static_permittivity's_principal_values": {"r²SCAN+rVV10": [16.2, 21.2, 22.8], "r²SCAN": [16.7, 21.4, 23.1], "PBEsol": [17.0, 21.9, 23.9], "LDA": [16.0, 20.7, 22.6], "HSE06": [16.3, 20.3, 22.0]}, "mean_optical_permittivity": {"r²SCAN+rVV10": 4.92, "r²SCAN": 4.88, "PBEsol": 5.34, "LDA": 5.34, "HSE06": 4.53}, "Hill_bulk_and_shear_moduli_GPa": {"r²SCAN+rVV10": [170, 93]}, "gap_eV": {"r²SCAN+rVV10": 4.01, "r²SCAN": 4.0, "PBEsol": 3.47, "LDA": 3.48, "HSE06": 5.14}, "lattice_constants_A": {"r²SCAN+rVV10": [5.276, 5.112, 5.215], "r²SCAN": [5.316, 5.137, 5.208], "PBEsol": [5.282, 5.113, 5.195], "LDA": [5.226, 5.069, 5.165], "HSE06": [5.311, 5.135, 5.182]}, "what_explains_them_in_r²SCAN+rVV10": {"angles_deg": [90.0, 90.0, 99.2], "volume_per_cation_site_A3": 34.72, "density_g_per_cm3": 6.024, "by_element": {"Sc": {"coordination": 6.5, "bond_A": 2.15, "bader_charge_e": 2.13, "mean_born_charge_e": 4.03, "shift_against_O_pm_per_MV_per_cm": 0.62}, "Zr": {"coordination": 6.7, "bond_A": 2.14, "bader_charge_e": 2.68, "mean_born_charge_e": 5.31, "shift_against_O_pm_per_MV_per_cm": 0.56}, "Ta": {"coordination": 6.7, "bond_A": 2.046, "bader_charge_e": 3.04, "mean_born_charge_e": 6.32, "shift_against_O_pm_per_MV_per_cm": 0.62}, "O": {"coordination": 3.4, "bond_A": 2.134, "bader_charge_e": -1.33, "mean_born_charge_e": -2.65}}, "largest_shear_stress_that_the_held_shape_leaves_GPa": 0.3, "effective_polar_frequency_per_cm": 348, "ions'_part_of_the_permittivity_33": {"linear": 16.1, "between fields of ±1 MV/cm": 16.1}}}}, "changes": {"from": "ZrO2, stress-free", "the polar phase's mean static permittivity": {"r²SCAN+rVV10": 0.2, "r²SCAN": 0.3, "PBEsol": 0.2, "LDA": 0.2, "HSE06": 0.2, "methods_agree_on_the_sign": "too close to tell"}, "the polar phase's e33, in C/m²": {"r²SCAN+rVV10": 0.02, "r²SCAN": -0.01, "PBEsol": 0.02, "LDA": 0.04, "HSE06": -0.02, "methods_agree_on_the_sign": "no"}, "the polar phase's d33 with its plane clamped, in pm/V": {"r²SCAN+rVV10": 0.05, "r²SCAN": -0.05, "PBEsol": 0.05, "LDA": 0.11, "HSE06": -0.08, "methods_agree_on_the_sign": "no"}, "the tetragonal phase's mean static permittivity": {"r²SCAN+rVV10": 4.1, "r²SCAN": 3.7, "PBEsol": 5.2, "LDA": 8.8, "HSE06": 4.5, "methods_agree_on_the_sign": "yes"}, "the monoclinic phase's mean static permittivity": {"r²SCAN+rVV10": 0.3, "r²SCAN": 0.3, "PBEsol": 0.3, "LDA": 0.3, "HSE06": 0.3, "methods_agree_on_the_sign": "yes"}}, "r²SCAN+rVV10_structure_of_the_polar_phase": {"cell_A": [[10.516, 0.0, 0.0], [0.0, 10.088, 0.0], [0.0, 0.0, 10.139]], "fractional_positions": {"Sc": "0.9835 0.9910 0.9982; 0.4812 0.4954 0.4979", "Zr": "0.9833 0.9911 0.5010; 0.0159 0.7603 0.7516; 0.0139 0.7611 0.2497; 0.9856 0.4912 0.9992; 0.9862 0.4919 0.5003; 0.0157 0.2554 0.7487; 0.0172 0.2566 0.2476; 0.7664 0.9907 0.7531; 0.7666 0.9913 0.2487; 0.7370 0.7601 0.0028; 0.7324 0.7577 0.5017; 0.7659 0.4926 0.2500; 0.7341 0.2553 0.0030; 0.7350 0.2598 0.4999; 0.4857 0.9911 0.9984; 0.4855 0.9928 0.5018; 0.5139 0.7554 0.7456; 0.5148 0.7589 0.2507; 0.4845 0.4918 0.0013; 0.5146 0.2610 0.7496; 0.2647 0.9899 0.7513; 0.2627 0.9915 0.2463; 0.2334 0.7589 0.9995; 0.2347 0.7580 0.4989; 0.2668 0.4900 0.7490; 0.2669 0.4921 0.2514; 0.2319 0.2552 0.9999; 0.2369 0.2597 0.5005", "Ta": "0.7666 0.4896 0.7504; 0.5163 0.2623 0.2541", "O": "0.8662 0.8515 0.8737; 0.8823 0.8557 0.6250; 0.8655 0.8568 0.3757; 0.8800 0.8536 0.1261; 0.9299 0.5839 0.8125; 0.8129 0.5869 0.5782; 0.9324 0.5913 0.3216; 0.8154 0.5876 0.0684; 0.8586 0.3597 0.8706; 0.8837 0.3586 0.6266; 0.8650 0.3577 0.3748; 0.8847 0.3556 0.1227; 0.9315 0.0909 0.8175; 0.8148 0.0917 0.5703; 0.9306 0.0926 0.3222; 0.8148 0.0901 0.0708; 0.6169 0.8860 0.8735; 0.6332 0.8972 0.6243; 0.6160 0.8968 0.3740; 0.6329 0.8957 0.1235; 0.6877 0.6482 0.8135; 0.5658 0.6633 0.5670; 0.6839 0.6602 0.3196; 0.5681 0.6593 0.0690; 0.6200 0.3991 0.8732; 0.6429 0.3962 0.6303; 0.6108 0.3900 0.3734; 0.6315 0.3907 0.1285; 0.6789 0.1564 0.8268; 0.5663 0.1636 0.5689; 0.6789 0.1654 0.3137; 0.5614 0.1630 0.0789; 0.3664 0.8548 0.8738; 0.3838 0.8565 0.6241; 0.3661 0.8626 0.3734; 0.3853 0.8551 0.1231; 0.4341 0.5898 0.8210; 0.3147 0.5919 0.5712; 0.4315 0.5922 0.3171; 0.3158 0.5865 0.0680; 0.3676 0.3553 0.8771; 0.3837 0.3554 0.6250; 0.3710 0.3509 0.3709; 0.3894 0.3504 0.1294; 0.4348 0.0895 0.8175; 0.3165 0.0891 0.5666; 0.4378 0.1013 0.3142; 0.3160 0.0861 0.0646; 0.1176 0.8939 0.8747; 0.1330 0.8937 0.6248; 0.1146 0.8961 0.3744; 0.1353 0.8904 0.1262; 0.1806 0.6570 0.8199; 0.0638 0.6621 0.5675; 0.1830 0.6607 0.3186; 0.0638 0.6595 0.0676; 0.1138 0.3914 0.8740; 0.1339 0.3951 0.6238; 0.1177 0.3944 0.3743; 0.1357 0.3949 0.1237; 0.1850 0.1609 0.8167; 0.0665 0.1612 0.5680; 0.1853 0.1601 0.3184; 0.0677 0.1590 0.0709"}}, "run_times": ["one phase's search with PET-MAD, and its r²SCAN+rVV10 relaxations in our DFT code, 6 runs (96 atoms): 157 to 345 s each on 8 vCPUs (AMD EPYC).", "r²SCAN+rVV10 relaxations and responses to fields and strains, for 3 phases, in our DFT code (96 atoms): 3,492 s on 16 vCPUs (AMD EPYC).", "the phases relaxed again in r²SCAN, in our DFT code, with steps from PET-MAD (96 atoms): 129 s on 8 vCPUs (AMD EPYC).", "r²SCAN relaxations and responses to fields and strains, for 3 phases, in our DFT code (96 atoms): 1,669 s on 16 vCPUs (AMD EPYC).", "the phases relaxed again in PBEsol, in our DFT code, with steps from PET-MAD (96 atoms): 124 s on 8 vCPUs (AMD EPYC).", "PBEsol relaxations and responses to fields and strains, for 3 phases, in our DFT code (96 atoms): 1,393 s on 16 vCPUs (AMD EPYC).", "the phases relaxed again in LDA, in our DFT code, with steps from PET-MAD (96 atoms): 145 s on 8 vCPUs (AMD EPYC).", "LDA relaxations and responses to fields and strains, for 3 phases, in our DFT code (96 atoms): 889 s on 16 vCPUs (AMD EPYC).", "HSE06 relaxations and responses to fields and strains, for 3 phases, in our DFT code (96 atoms): 374 s on one H200."]}